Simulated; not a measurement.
{"formula": "Y2TiPt3Si4", "space_group": "P-4m2", "property": "orbital make-up of the electronic states", "method": {"name": "r²SCAN, with Löwdin's projections of the states", "program": "our DFT code", "known_error": "In our tests on 61 crystals, our DFT code and VASP agreed within 0.05 eV on a centre and 1 point on a share nine times in ten, but another choice of orbitals often changes a share by 10 to 60% of itself, and typically moves a centre by 0.1 eV, or by 0.3 for an early metal's d and 0.7 for a metal's p."}, "notes": ["Our DFT code projects the states on free atoms' orbitals, made orthogonal by Löwdin's method, and our own script averages over energy, so counts and shares are approximate.", "A shell's centre is the mean energy of the middle 80% of its filled states, over all its element's atoms, and its marks are the means around their 10% and 90% points. Its count includes its share of the bonds, so a formally empty shell has one too.", "Energies are from the Fermi level, and states are counted down to −12 eV, or −17 for Y 4d, Ti 3d and Si 3p. A shell may have gaps between its marks, so its centre is a mean and needn't be a level. Weight in a distant band can pull a mark far out, and the centre too.", "Densities of states are of both spins, and are converged to about 5%, except beside narrow peaks and in dips. Those at the Fermi level are averaged over about 0.1 eV, so beside a steep edge they take in its tail.", "The rest of the states lies in shells that aren't named, such as most elements' outer s, or in no orbital, as between the atoms. Most metals' empty p shells aren't projected on, so their neighbours' counts and shares take in part of that weight.", "The d shell of Y is wide enough to take in part of the neighbours' states, so its weight in the filled states and at the Fermi level can be too high.", "These states are calculated without spin–orbit coupling, which would split Pt 5d."], "values": {"filled_shells": {"Y 4d": {"electrons_per_atom": 2.1, "centre_eV": -2.84, "lower_mark_eV": -7.9, "upper_mark_eV": -0.5}, "Ti 3d": {"electrons_per_atom": 2.9, "centre_eV": -1.76, "lower_mark_eV": -5.4, "upper_mark_eV": -0.2}, "Pt 5d": {"electrons_per_atom": 8.9, "centre_eV": -4.58, "lower_mark_eV": -6.6, "upper_mark_eV": -2.3}, "Si 3p": {"electrons_per_atom": 3.0, "centre_eV": -3.86, "lower_mark_eV": -7.4, "upper_mark_eV": -0.9}}, "states_at_the_fermi_level_per_eV_per_atom": 0.32, "mean_states_per_eV_per_atom_in_ranges_from_the_fermi_level": {"−1.5 to 0 eV": 0.49, "−0.3 to 0 eV": 0.45, "0 to 0.3 eV": 0.25, "0 to 1.5 eV": 0.5}, "shares_at_the_fermi_level_percent": {"Ti 3d": 31, "Y 4d": 22, "Si 3p": 21, "Pt 5d": 15, "the rest": 10}, "states_at_the_fermi_level_per_eV_per_atom_of_its_element": {"Y 4d": 0.35, "Ti 3d": 0.97, "Pt 5d": 0.16, "Si 3p": 0.17}}, "structure": {"cell": {"a": 4.099, "c": 10.387}, "sites": [["Y", "2g", 0, 0.5, 0.2557], ["Ti", "1a", 0, 0, 0], ["Pt", "1b", 0.5, 0.5, 0], ["Pt", "2g", 0, 0.5, 0.6228], ["Si", "1c", 0.5, 0.5, 0.5], ["Si", "1d", 0, 0, 0.5], ["Si", "2g", 0, 0.5, 0.8557]], "relaxed_in": "r²SCAN", "starting_structure": "a calculated one from the Alexandria database"}, "ground_state": {"method": "r²SCAN", "program": "our DFT code", "energy_above_hull_meV_per_atom": 29, "magnetic_order": "none"}, "notes_on_the_results": {"notes": ["Within 1.5 eV of the Fermi level the density of states, per eV and atom and averaged over about 0.1 eV, is highest (0.80) at +1.25 eV. It stays above half of that from +0.43 to +1.48 eV. Within 1.5 eV of the Fermi level it is lowest (0.23) at +0.30 eV."]}, "run_times": {"this_property": ["Our DFT code, r²SCAN single point with density of states (10 atoms, 324 k-points, 1,792-point k-mesh for the density of states): 25 s on 16 vCPUs (AMD EPYC)."]}}